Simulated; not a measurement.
{"formula": "K3Na2RhF9", "space_group": "C2/m", "property": "refractive index and optical absorption", "method": {"name": "r²SCAN by independent particles, moved to HSE06's gap, without excitons, local fields, phonons or spin–orbit coupling", "program": "dft", "known_error": "We have no test on magnets, and in our tests on 54 other crystals with direct gaps over 1.2 eV, it missed the refractive index measured below the gap by 3% on average."}, "notes": ["The onsets share the error of HSE06's gap. In our one test on a magnet of a 4d or 5d metal HSE06's gap was about 2 eV wider than the measured one, and in 44 magnetic insulators of 3d metals it missed by 0.7 eV on average.", "The remaining notes are on the crystal's structure and ground state.", "r²SCAN can choose the wrong magnetic order, or give one to a crystal that really has none."], "caution": "Some of these results are doubtful; see the notes after them.", "values": {"refractive_index_at_long_wavelengths": 1.53, "electronic_permittivity": 2.34, "refractive_index_at_589_nm": 1.55, "refractive_index_at_589_nm_by_polarisation": {"at 19° from a": 1.48, "at 3° from b": 1.55, "at 20° from c": 1.63}, "birefringence_at_long_wavelengths": 0.086, "birefringence_at_589_nm": 0.146, "abbe_number": null, "onset_of_direct_absorption_at_1_per_μm_eV": 1.69, "onset_above_band_gap_eV": 0.0, "onset_of_direct_absorption_at_10_per_μm_eV": 5.09, "direct_absorption_at_589_nm_per_μm": 0.65, "efficiency_of_an_ideal_solar_cell_0.5_μm_thick_by_direct_absorption_percent": 17.5}, "structure": {"cell": {"a": 10.313, "b": 6.016, "c": 7.394, "beta": 90.57}, "sites": [["K", "2a", 0, 0, 0], ["K", "4i", 0.3296, 0, 0.7392], ["Na", "4i", 0.3337, 0, 0.1736], ["Rh", "2c", 0, 0, 0.5], ["F", "2b", 0, 0.5, 0], ["F", "4e", 0.25, 0.25, 0], ["F", "4i", 0.1726, 0, 0.3921], ["F", "8j", 0.0547, 0.2232, 0.6657]], "relaxed_in": "r²SCAN", "starting_structure": "a calculated one from the Alexandria database"}, "ground_state": {"method": "r²SCAN", "program": "dft", "energy_above_hull_meV_per_atom": 39, "magnetic_order": "antiferromagnetic", "kind_of_order_is_decided_in_this_method": false}, "notes_on_the_results": {"notes": ["Every transition is moved up by 1.44 eV, which makes the least direct gap 1.69 eV, as in HSE06. That is also its band gap.", "The transition across r²SCAN's least direct gap is forbidden or nearly so: its Kane energy 2|p|²/m is under 0.01 eV. No transition at that point up to 3.0 eV higher has a mean Kane energy of 1 eV.", "Some polarisation reaches 1 per μm at 1.69 eV, but from 3.28 to 4.13 eV none does, and only at 4.37 eV do they all. The first polarisation lies at 44° from a and the last at 16° from a, 42° apart. In between, the strongest absorption falls back to 0.00 per μm, at 3.42 eV.", "Up to 9 eV, the mean ε₂, smoothed by 0.1 eV, has 6 peaks, of which the lowest in energy and the most prominent are 0.42 at 2.5 eV, 2.5 at 5.2 eV, 2.7 at 7.8 eV and 6.0 at 8.7 eV.", "Light of 589 nm lies above the direct gap, so the index there is the real part of a complex one, which we haven't tested and which can change fast with the wavelength. The mean index rises by 0.0068 from 656 to 486 nm, for an Abbe number of 81.5, which doesn't count, since the crystal absorbs at or near those wavelengths.", "Sunlight (AM1.5G) offers 22.8 mA/cm² above the band gap of 1.69 eV, of which a film 500 nm thick on a mirror, with no reflection at its front, absorbs 13.8. With only the radiative loss of a perfect absorber with that gap, a film's efficiency would be 17.5%. That is as uncertain as the absorption near the edge.", "The shift exceeds the gap that it corrects, so the strength of the absorption near the edge is uncertain. Where that absorption is strong, the index is uncertain too, even at long wavelengths. In a magnet one shift for all transitions is crude, and those within an ion's own shell, which colour many such crystals, are missing.", "A weaker band lies below the main absorption, and the onset at 1 per μm may be either's.", "The remaining notes are on the crystal's structure and ground state.", "The crystal's relaxation began in space group P-3m1 with 15 atoms in the primitive cell, and didn't keep that symmetry.", "The magnetic order is undecided, since the lowest states are too close to rank with confidence.", "Without a U, the gap in r²SCAN of a compound with moments on an open d shell can be several times too narrow.", "The ground state leaves out spin–orbit coupling, which is strong on Rh, and can change or remove the moments, and with them the order and any gap."]}, "run_times": {"this_property": ["HSE06 single point with band energies (30 atoms, 18 k-points, bands at 7 k-points, spin-polarised): 3.0 min on 16 vCPUs (Intel Xeon).", "r²SCAN single point with independent-particle optics (30 atoms, 80 k-points, 40-point k-mesh for the optics, 231 bands, k·p interpolation between the k-points, spin-polarised): 3.7 min on 16 vCPUs (Intel Xeon).", "r²SCAN single point with independent-particle optics (30 atoms, 80 k-points, 1 k-point for the optics, 45 empty bands, spin-polarised): 1.7 min on 16 vCPUs (Intel Xeon).", "Together these used 2.2 vCPU-hours."]}}